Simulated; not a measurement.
{"formula": "MnRhSnO6", "space_group": "P4_2nm", "property": "effective masses", "method": {"name": "r²SCAN+U without spin–orbit coupling or phonons, as the bare bands' conductivity masses, averaged over each edge's carriers at 300 K", "program": "The DFT code and BoltzTraP2 26.3.1"}, "notes": ["A carrier's mass is the harmonic mean over directions.", "The distance to the next band is the least at one k-point, among the states within 0.1 eV of the edge.", "A density-of-states mass is that of one band with both spins which would hold as many carriers.", "Spin–orbit coupling on its heavy atoms can change the masses markedly.", "The moments are held in their order, which a real crystal may have lost at 300 K. Another order, even of nearly the same energy, can halve or double a heavy mass.", "These masses can depend strongly on the U, and with the same U two codes differed by a quarter in one of our tests. Real carriers in such a crystal may hop as small polarons, which are left out.", "Coordinates of k are in the reciprocal axes of the conventional cell.", "The remaining notes are on the crystal's structure and ground state.", "The magnetic orders were compared without spin–orbit coupling, which is strong on Rh, and can change which is lowest.", "r²SCAN+U can choose the wrong magnetic order, or give one to a crystal that really has none."], "caution": "Some of these results are doubtful; see the notes after them.", "values": {"electron_mass_mₑ": 6.5, "electron_masses_by_direction_mₑ": {"in the ab plane": 5.3, "along c": 11}, "electron_density_of_states_mass_mₑ": 7.8, "effective_density_of_conduction_states_at_300_K_per_cm3": 5.4e+20, "conduction_bottom_at": "near k = (0.36, 0, 0)", "distance_to_the_next_conduction_band_of_its_spin_eV": 0.0, "distance_to_the_conduction_bottom_of_the_other_spin_eV": 1.0, "hole_mass_mₑ": 4.2, "hole_masses_by_direction_mₑ": {"in the ab plane": 3.1, "along c": 15}, "hole_density_of_states_mass_mₑ": 6.7, "effective_density_of_valence_states_at_300_K_per_cm3": 4.4e+20, "valence_top_at": "Γ", "distance_to_the_next_valence_band_of_its_spin_eV": 0.0, "distance_to_the_valence_top_of_the_other_spin_eV": 0.3}, "structure": {"cell": {"a": 4.55, "c": 9.236}, "sites": [["Mn", "2a", 0, 0, 0], ["Rh", "2a", 0, 0, 0.3339], ["Sn", "2a", 0, 0, 0.6655], ["O", "4c", 0.1846, 0.1846, 0.1598], ["O", "4c", 0.1963, 0.1963, 0.8403], ["O", "4c", 0.2034, 0.2034, 0.4967]], "relaxed_in": "r²SCAN+U (U = 1.7 eV on Mn)", "starting_structure": "a calculated one from the Alexandria database"}, "ground_state": {"method": "r²SCAN+U", "program": "dft", "energy_above_hull_meV_per_atom": 80, "magnetic_order": "ferrimagnetic"}, "notes_on_the_results": {"notes": ["Two bands of one spin meet at the valence top.", "HSE06 puts the valence top at Z, so the holes' masses may differ from these.", "The gap of these bands, 0.21 eV, is well under HSE06's, 1.56, but HSE06 can overstate the gaps of such compounds, so either may be the nearer.", "The real crystal may be a metal, without these band edges.", "The remaining notes are on the crystal's structure and ground state.", "The crystal has moments on Rh, which has no U, and in our tests on such compounds so narrow a gap in r²SCAN+U was typically a seventh of HSE06's."], "on_the_method": {"known_error": "We have no test on magnets or on bands as narrow as its electrons' and holes', whose masses depend strongly on the functional and the U, and whose real carriers often hop as small polarons."}}, "run_times": {"this_property": ["r²SCAN+U single point with band energies, 5 runs (18 atoms, 200 k-points, spin-polarised): from 23 s (bands at 40 k-points) to 68 s (bands at 320 k-points) on 16 vCPUs (AMD EPYC), summing to 3.8 min.", "r²SCAN+U single point with band energies (18 atoms, 200 k-points, bands at 1 k-point, spin-polarised): 40 s on 4 vCPUs (AMD EPYC).", "BoltzTraP2, band interpolation and Boltzmann transport (18 atoms, 7 bands, 349 irreducible k-points): 6 s on 4 vCPUs (AMD EPYC).", "Together these used 64 vCPU-minutes."]}}